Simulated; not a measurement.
{"formula": "Ni9SnSi2", "space_group": "P4/mmm", "property": "Bader charges", "method": {"name": "r²SCAN, with Bader's analysis of the density", "program": "our DFT code", "known_error": "In our tests on over 100 crystals, our DFT code's and VASP's mean charges of an element differed by 0.01 e in the median, and by about 0.3 e at most, in perchlorates, where our DFT code's match a calculation with all the electrons."}, "notes": ["Sites are numbered by element in the order of the structure's list, and are given only where an element's atoms differ by 0.05 e or more.", "A Bader charge is not an oxidation state: in a salt it's usually smaller, and in an alloy it also counts how the atoms share the space.", "Our own script averages the atoms' charges, and gives any maximum of the density on a bond between two like atoms of a non-metal or metalloid to those atoms.", "Electrons between the atoms, as in an electride, count as an atom's unless the density has a maximum there.", "The values leave out spin–orbit coupling."], "caution": "The crystal's structure or ground state is in some doubt; see the notes after the results.", "values": {"mean_charges_e": {"Ni": -0.16, "Sn": 0.6, "Si": 0.44}, "charges_of_unlike_sites_e": {"Ni1": -0.25, "Ni2": -0.16, "Ni3": -0.1, "Ni4": -0.18}, "mean_basin_volumes_Å3": {"Ni": 10.8, "Sn": 14.3, "Si": 10.9}}, "structure": {"cell": {"a": 3.554, "c": 10.562}, "sites": [["Ni", "1a", 0, 0, 0], ["Ni", "2e", 0, 0.5, 0.5], ["Ni", "2g", 0, 0, 0.3412], ["Ni", "4i", 0, 0.5, 0.1837], ["Sn", "1c", 0.5, 0.5, 0], ["Si", "2h", 0.5, 0.5, 0.3399]], "relaxed_in": "r²SCAN", "starting_structure": "a calculated one from the Alexandria database"}, "ground_state": {"method": "r²SCAN", "program": "our DFT code", "energy_above_hull_meV_per_atom": 16, "magnetic_order": "ferromagnetic", "kind_of_order_is_decided_in_this_method": false}, "notes_on_the_results": {"notes": ["The remaining notes are on the crystal's structure and ground state.", "The magnetic order is undecided, since the lowest states are too close to rank with confidence. DFT often gives a metal weak moments that the real one lacks, so this one's may not be real."]}, "run_times": {"this_property": ["Our DFT code, r²SCAN single point with Bader charges (12 atoms, 726 k-points, spin-polarised): 58 s on 16 vCPUs (AMD EPYC)."]}}